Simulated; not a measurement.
{"fragment": "PH3", "formula": "PH3", "face": "Rh(100)", "about": "Part of a network of reactions for the thermal atomic layer deposition of Rh on itself. The slab was cut from the crystal at rev-vdW-DF2's lattice (a = 3.811 Å), and is 7.6 Å thick, with its lowest 60% of atoms held. In rev-vdW-DF2 its surface energy is 14% above that of the lowest face that was tried, (111). In rev-vdW-DF2's tests of this slab with Cl, CO and an adatom, a finer k-mesh than the energies' moved an energy of adsorption by up to 0.01 eV (0.6%), a wider cell (where the site was the same) by 0.007 eV (0.4%), and more held layers by 0.02 eV (1.1%), where the percentages are of those energies' mean size.", "method": "Plane-wave PAW DFT. rev-vdW-DF2 made the structures and vibrations, from starts that learned potentials proposed, and r²SCAN+rVV10, optB88-vdW and RPBE are single points on those structures. optB88-vdW is close kin to rev-vdW-DF2, so their agreement shows little, and RPBE has no dispersion, so it binds large fragments too weakly. A star marks what is adsorbed. Each fragment is alone in its cell on a clean face, where a film that grows is crowded and rough. Energies are electronic, with no zero-point energy unless they say so. The slab is Rh80, with its lowest 48 atoms held, in a cell of 1.16 nm² by 25 Å, with a dipole correction. Its k-mesh is 2×2 shifted for structures and 3×3 for energies, which are extrapolated from a Gaussian smearing of 0.2 eV. Each energy had a search for lower electronic states. rev-vdW-DF2's also tested for a magnet, and the other methods have spin only where it found one. Free molecules and solids were relaxed in rev-vdW-DF2 too, in cells and meshes of their own, and each method has one cutoff for them and the slab. Atoms count as bonded within 1.22 times the sum of their covalent radii plus 0.1 Å, and hollows of different stacking aren't told apart. Wavenumbers are with the slab held still, so by the reduced mass the stretch of a bond to one of its atoms is too low, by up to about half where that atom is much the lighter.", "search": "The learned potential PET-MAD relaxed 32 starts, which were made by docking it at random sites. It then tried 16 changes to the lowest. Another learned potential relaxed 96 more starts. DFT relaxed 2 of the proposed structures.", "known_errors": ["Against 9 binding energies of H, O and small molecules on Ru, Rh and Ir, derived from measurements, the mean absolute error was 0.33 eV (29% of the mean size) in rev-vdW-DF2, 0.49 (43%) in r²SCAN+rVV10, 0.33 (29%) in optB88-vdW and 0.29 (25%) in RPBE. In rev-vdW-DF2, all of them were too strong. RPBE's error is mostly that of NH₃ and two alkanes, which it binds too weakly or not at all. In rev-vdW-DF2, 7 differences between them of over 0.2 eV (0.61 on average) were 25% off, and 100% had the right sign. So rev-vdW-DF2 missed our pass mark (0.2 eV and 25%, with differences under 50% off and 85% right in sign). Trends between faces are barely tested. No measured case had a halogen, a precursor or a large ligand, or was on Mo or a compound.", "A random 75 early fragments were searched again, about three times as hard and from another seed. In rev-vdW-DF2 that found a state over 0.1 eV lower (3% of a mean formation energy) in 6 of them, by at most 0.8 eV. The larger ones among them had had about 50 to 65 starts on PET-MAD, where later ones have 112."], "first_starts_that_became_something_else_on_PET-MAD": {"3 H* + P*": 20, "PH* + 2 H*": 3, "PH2* + H*": 3}, "adsorption_energy_eV": {"reaction": "PH3(g) → PH3*", "rev-vdW-DF2": -1.76, "r²SCAN+rVV10": -2.01, "optB88-vdW": -1.75, "RPBE": -1.19, "range": "0.82 eV, 49% of their mean size (0.26 eV without RPBE)", "signs": "agree"}, "desorption": {"about": "Whole, by detailed balance with an ideal gas, assuming that every collision sticks with no barrier, on 15 sites a nm². It may react sooner. The adsorbate's atoms vibrate harmonically on a rigid slab, with imaginary modes and those under 50 cm⁻¹ raised to that, which understates the entropy of what is loosely bound.", "°C": [200, 300, 400], "rev-vdW-DF2_zero_point_change_on_adsorbing_eV": 0.09, "free_energy_of_adsorption_at_10_Pa_eV": {"rev-vdW-DF2": [-0.62, -0.4, -0.19], "r²SCAN+rVV10": [-0.88, -0.66, -0.44], "optB88-vdW": [-0.61, -0.39, -0.18], "RPBE": [-0.05, 0.16, 0.38]}, "log10_rate_constant_per_s": {"rev-vdW-DF2": [-2.5, 0.6, 2.7], "r²SCAN+rVV10": [-5.2, -1.7, 0.8], "optB88-vdW": [-2.4, 0.7, 2.7], "RPBE": [3.6, 5.5, 6.9], "range": [8.8, 7.2, 6.1], "range_without_RPBE": [2.8, 2.4, 1.9]}}, "in_rev-vdW-DF2": {"bonded": "P to 1 Rh", "bonds_to_the_slab_Å": {"P1–Rh(s)": [2.23]}, "own_bonds_Å": {"P1–H2": 1.42, "P1–H3": 1.42, "P1–H4": 1.42}, "bader_charge_e": 0.25, "bader_charges_e": {"P1": 1.61, "H2": -0.45, "H3": -0.45, "H4": -0.45}, "work_function_eV": {"clean": 5.37, "with_it": 4.81}, "d_band_centre_of_the_bonded_atoms_when_clean_eV": -1.69, "largest_move_of_a_slab_atom_Å": 0.1, "wavenumbers_cm-1": "38 41 73 306 494 496 973 1069 1072 2329 2332 2336", "structure_Å": "P1 0.00 0.00 2.32; H2 -0.98 -0.81 2.96; H3 1.15 -0.46 3.03; H4 -0.22 1.20 3.06; Rh(s) 0.08 0.12 0.10"}, "run_times": ["a search for a fragment's poses with the learned potential PET-MAD (84 atoms): 272 s on 16 vCPUs (AMD EPYC).", "relaxations with a learned potential, and not DFT (84 atoms): 18 s on one shared H100.", "rev-vdW-DF2 relaxation of a slab, 3 runs (80 to 84 atoms): 67 to 229 s each on 16 vCPUs (AMD EPYC, Intel Xeon).", "rev-vdW-DF2 single point on a slab, with a search for lower electronic states, 3 runs (80 to 84 atoms): 36 to 1,744 s each on 16 vCPUs (AMD EPYC, Intel Xeon).", "r²SCAN+rVV10 single point on a slab, with a search for lower electronic states, 2 runs (80 to 84 atoms): 157 to 287 s each on 16 vCPUs (AMD EPYC, Intel Xeon).", "optB88-vdW single point on a slab, with a search for lower electronic states, 2 runs (80 to 84 atoms): 129 to 131 s each on 16 vCPUs (Intel Xeon).", "RPBE single point on a slab, with a search for lower electronic states, 2 runs (80 to 84 atoms): 151 to 153 s each on 16 vCPUs (Intel Xeon).", "rev-vdW-DF2 force constants of an adsorbate by finite differences in the DFT code (84 atoms): 583 s on 16 vCPUs (Intel Xeon)."]}